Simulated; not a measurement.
{"formula": "Sc5Rh4Ir", "space_group": "P4/mmm", "property": "relaxed structure and formation energy", "method": {"name": "r²SCAN", "program": "dft", "known_error": "On alloys and other crystals with few anions or none in our tests, it missed measured formation enthalpies by 0.05 eV per atom and volumes by 1.5% on average. Its competing phases and elements may have used any of our builds. Put on one zero, their energies agreed within 0.13 meV per atom in nine of ten, but about one magnetic run in fifty ended in another state."}, "notes": ["A learned potential took the relaxation's first steps, and DFT finished it. No distortion of lower symmetry was looked for, except any that an order of spins or orbitals brings, so the crystal may be unstable against one.", "The values with spin–orbit coupling rest on a further run, with no atom moved. All the others leave it out.", "The hull is built from a list of measured and predicted phases of these elements, in the same method. Most of those were relaxed by a learned potential and then loosely by DFT, which in a few left the potential's cell as it was.", "In our tests the cohesive energies of 22 transition metals missed by 0.4 eV per atom on average, and a compound carries its elements' errors in proportion.", "The states at the Fermi level are averaged over about 0.1 eV.", "A label such as Sc1 counts that element's sites, in the structure's order.", "The formation energy is relative to hcp Sc (ferromagnetic in r²SCAN, unlike the real metal; the moments lower that metal by about 40 meV per Sc atom), fcc Rh and fcc Ir.", "Our list of phases has no other structure of this formula, so none was compared."], "structure": {"cell": {"a": 3.208, "c": 16.067}, "sites": [["Sc", "1a", 0, 0, 0], ["Sc", "2g", 0, 0, 0.1996], ["Sc", "2g", 0, 0, 0.3995], ["Rh", "2h", 0.5, 0.5, 0.0998], ["Rh", "2h", 0.5, 0.5, 0.299], ["Ir", "1d", 0.5, 0.5, 0.5]], "relaxed_in": "r²SCAN", "before_relaxation": {"source": "a calculated one from the Alexandria database", "space_group": "P4/mmm", "cell": {"a": 3.191, "c": 16.522}, "sites": [["Sc", "1a", 0, 0, 0], ["Sc", "2g", 0, 0, 0.1997], ["Sc", "2g", 0, 0, 0.3997], ["Rh", "2h", 0.5, 0.5, 0.0998], ["Rh", "2h", 0.5, 0.5, 0.2992], ["Ir", "1d", 0.5, 0.5, 0.5]]}}, "values": {"formation_energy_eV_per_atom": -1.085, "energy_above_hull_meV_per_atom": 4, "cohesive_energy_eV_per_atom": 5.99, "band_gap_eV": 0.0, "states_at_fermi_level_per_eV_per_atom": 0.26, "unenhanced_sommerfeld_coefficient_mJ_per_K2_per_mol_of_atoms": 0.61, "density_g_per_cm3": 8.32, "volume_Å3_per_atom": 16.54, "magnetic_order": "none", "formation_energy_with_spin_orbit_eV_per_atom": -1.079, "band_gap_with_spin_orbit_eV": 0.0, "states_at_fermi_level_with_spin_orbit_per_eV_per_atom": 0.26, "dimensions_of_bonding": 3, "is_polar": false, "nearest_neighbours_Å": {"Sc–Rh": 2.77, "Sc–Ir": 2.78}, "neighbours": {"Sc1": "8 Rh at 2.78 Å and 6 Sc at 3.21 Å", "Sc2": "8 Rh (4 at 2.77 and 4 at 2.78 Å) and 6 Sc at 3.21 Å", "Sc3": "4 Rh at 2.78 Å, 4 Ir at 2.78 Å and 6 Sc (5 at 3.21 and 1 at 3.23 Å)", "Rh1": "8 Sc at 2.78 Å and 6 Rh (1 at 3.20 and 5 at 3.21 Å)", "Rh2": "8 Sc (4 at 2.77 and 4 at 2.78 Å), 5 Rh (1 at 3.20 and 4 at 3.21 Å) and 1 Ir at 3.23 Å", "Ir": "8 Sc at 2.78 Å, 4 Ir at 3.21 Å and 2 Rh at 3.23 Å"}, "lowest_mixture_of_other_formulas": [{"formula": "ScRh", "space_group": "Pm-3m", "share_of_atoms": 0.6, "formation_energy_eV_per_atom": -1.075, "structure_is_from": "the Materials Project"}, {"formula": "Sc2RhIr", "space_group": "Fm-3m", "share_of_atoms": 0.4, "formation_energy_eV_per_atom": -1.112, "structure_is_from": "the Materials Project"}], "energy_above_that_mixture_meV_per_atom": 4}, "notes_on_the_results": {"notes": ["The relaxed crystal is itself among the listed phases, one from Alexandria.", "No lower state came from starting with parallel spins.", "Its electrons could fill whole bands, but these overlap the next by at least 0.71 eV."]}, "run_times": {"relaxation_and_ground_state": ["The learned potential PET-MAD, first guess at the structure, which DFT may not use (10 atoms): 12 s on 4 vCPUs (AMD EPYC).", "r²SCAN single point, 5 runs (10 atoms): from 10 s (256 k-points, light settings) to 22 s (256 k-points, spin-polarised, light settings) on 4 vCPUs (AMD EPYC), summing to 81 s.", "r²SCAN relaxation (10 atoms, 256 k-points, 4 steps): 9 s on 16 vCPUs (AMD EPYC).", "r²SCAN single point with band energies, 2 runs (10 atoms, 288 k-points): 12 s (bands at 145 k-points) and 14 s (bands at 430 k-points) on 16 vCPUs (AMD EPYC).", "r²SCAN single point with band energies, 2 runs (10 atoms, 288 k-points): 11 s (bands at 7 k-points) and 15 s (bands at 27 k-points) on 4 vCPUs (AMD EPYC).", "r²SCAN single point with density of states (10 atoms, 162 k-points, 1,296-point k-mesh for the density of states): 18 s on 4 vCPUs (AMD EPYC).", "r²SCAN+SOC single point with density of states (10 atoms, 162 k-points, 1,296-point k-mesh for the density of states): 24 s on 16 vCPUs (AMD EPYC).", "Together these used 25 vCPU-minutes."]}}